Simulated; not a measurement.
{"series": "Reduction of M(III) with 1 × 1,2,4-triazole, at a net charge of +3, to M(II), with no proton", "what_changes": "the element M", "about": "These values are gathered from the members' own records, and the series may have further members that aren't given here. A pair of members is compared in the methods that have both. The methods disagree on it if two put it in opposite orders, each by more than any stated margin, and it's otherwise too close to tell if one is within that margin. Signs are counted likewise. A percentage is null where the mean size is within the margin. Agreement between methods doesn't show that they're right.", "quantities": [{"quantity": "standard potential against the hydrogen electrode, in V, with 12 outer waters", "methods_and_checks": ["Single points in def2-TZVPD and SMD water, with any CCSD(T) in a local approximation (DLPNO) and near its basis limit, on B3LYP-D4's structures and vibrations of the lowest forms that a learned potential proposed, at 25 °C. Any CCSD(T) has ωB97M-V's outer waters. All methods share their arrangements, which scatter by about 6 kJ/mol a solute, so small differences between members may be chance. Against 76 potentials that were measured, or follow from measured constants, ωB97M-V's values with 12 outer waters were 0.20 V off on average (34% of their mean size), with a mean error of +0.12. The other methods' average misses were: PBE0-D3(BJ) 0.19, r²SCAN-D4 0.31, CCSD(T) 0.08 (on 12). Between like-charged cases that differ only in the ion or the ligand, the 104 changes were off by 35% of their measured mean size, and 96% of the 83 of 0.2 V or more had the right sign. Within one oxidation state, the 46 changes were off by 14% of their measured mean size, and 100% of the 35 of 0.2 V or more had the right sign. The check of ωB97M-V, whose marks were 0.3 V, 50% and 85%, was passed."], "members": [{"member": "Fe", "note": "[Fe(C₂H₃N₃)(H₂O)₅]³⁺ + e⁻ ⇌ [Fe(C₂H₃N₃)(H₂O)₅]²⁺.", "ωB97M-V": 1.26, "PBE0-D3(BJ)": 1.12, "r²SCAN-D4": 0.59}, {"member": "Co", "note": "[Co(C₂H₃N₃)(H₂O)₅]³⁺ + e⁻ ⇌ [Co(C₂H₃N₃)(H₂O)₅]²⁺.", "ωB97M-V": 1.64, "PBE0-D3(BJ)": 1.83, "r²SCAN-D4": 0.88}, {"member": "Ru", "note": "[Ru(C₂H₃N₃)(H₂O)₅]³⁺ + e⁻ ⇌ [Ru(C₂H₃N₃)(H₂O)₅]²⁺.", "ωB97M-V": 0.37, "PBE0-D3(BJ)": 0.26, "r²SCAN-D4": -0.02}], "agreement": {"margin": 0.05, "all methods": {"on_each_member's_sign": {"agree": 2, "disagree": 0, "too_close_to_tell": 1}, "on_each_pair's_order": {"agree": 3, "disagree": 0}}, "PBE0-D3(BJ) against ωB97M-V": {"on_each_member's_sign": {"agree": 3, "disagree": 0}, "on_each_pair's_order": {"agree": 3, "disagree": 0}, "mean_difference": -0.02, "mean_absolute_difference_as_percent_of_the_mean_size": 13.5, "mean_absolute_difference_in_changes_between_members_as_percent_of_their_mean_size": 26.0}, "r²SCAN-D4 against ωB97M-V": {"on_each_member's_sign": {"agree": 2, "disagree": 0, "too_close_to_tell": 1}, "on_each_pair's_order": {"agree": 3, "disagree": 0}, "mean_difference": -0.607, "mean_absolute_difference_as_percent_of_the_mean_size": 55.7, "mean_absolute_difference_in_changes_between_members_as_percent_of_their_mean_size": 29.1}}}, {"quantity": "standard potential against the hydrogen electrode, in V, with no outer waters", "methods_and_checks": ["Single points in def2-TZVPD and SMD water, with any CCSD(T) in a local approximation (DLPNO) and near its basis limit, on B3LYP-D4's structures and vibrations of the lowest forms that a learned potential proposed, at 25 °C. Each species' form was chosen by ωB97M-V, allowing for outer waters, and so needn't be its lowest without them, or in another method. Against 76 potentials that were measured, or follow from measured constants, ωB97M-V's values with no outer waters were 0.47 V off on average (83% of their mean size), with a mean error of +0.43. The other methods' average misses were: PBE0-D3(BJ) 0.36, r²SCAN-D4 0.27, LC-ωPBE-D3(BJ) 0.44, CCSD(T) 0.29 (on 12). Between like-charged cases that differ only in the ion or the ligand, the 104 changes were off by 29% of their measured mean size, and 99% of the 83 of 0.2 V or more had the right sign. Within one oxidation state, the 46 changes were off by 18% of their measured mean size, and 100% of the 35 of 0.2 V or more had the right sign. The check of ωB97M-V, whose marks were 0.3 V, 50% and 85%, was missed."], "members": [{"member": "Fe", "note": "[Fe(C₂H₃N₃)(H₂O)₅]³⁺ + e⁻ ⇌ [Fe(C₂H₃N₃)(H₂O)₅]²⁺.", "ωB97M-V": 1.97, "PBE0-D3(BJ)": 1.65, "r²SCAN-D4": 1.19, "LC-ωPBE-D3(BJ)": 1.94}, {"member": "Co", "note": "[Co(C₂H₃N₃)(H₂O)₅]³⁺ + e⁻ ⇌ [Co(C₂H₃N₃)(H₂O)₅]²⁺.", "ωB97M-V": 2.59, "PBE0-D3(BJ)": 2.58, "r²SCAN-D4": 1.72, "LC-ωPBE-D3(BJ)": 2.38}, {"member": "Ru", "note": "[Ru(C₂H₃N₃)(H₂O)₅]³⁺ + e⁻ ⇌ [Ru(C₂H₃N₃)(H₂O)₅]²⁺.", "ωB97M-V": 1.03, "PBE0-D3(BJ)": 0.73, "r²SCAN-D4": 0.51, "LC-ωPBE-D3(BJ)": 0.71}], "agreement": {"margin": 0.05, "all methods": {"on_each_member's_sign": {"agree": 3, "disagree": 0}, "on_each_pair's_order": {"agree": 3, "disagree": 0}}, "PBE0-D3(BJ) against ωB97M-V": {"on_each_member's_sign": {"agree": 3, "disagree": 0}, "on_each_pair's_order": {"agree": 3, "disagree": 0}, "mean_difference": -0.21, "mean_absolute_difference_as_percent_of_the_mean_size": 11.3, "mean_absolute_difference_in_changes_between_members_as_percent_of_their_mean_size": 19.9}, "r²SCAN-D4 against ωB97M-V": {"on_each_member's_sign": {"agree": 3, "disagree": 0}, "on_each_pair's_order": {"agree": 3, "disagree": 0}, "mean_difference": -0.723, "mean_absolute_difference_as_percent_of_the_mean_size": 38.8, "mean_absolute_difference_in_changes_between_members_as_percent_of_their_mean_size": 22.4}, "LC-ωPBE-D3(BJ) against ωB97M-V": {"on_each_member's_sign": {"agree": 3, "disagree": 0}, "on_each_pair's_order": {"agree": 3, "disagree": 0}, "mean_difference": -0.187, "mean_absolute_difference_as_percent_of_the_mean_size": 10.0, "mean_absolute_difference_in_changes_between_members_as_percent_of_their_mean_size": 18.6}}}]}